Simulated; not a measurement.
{"formula": "HfPd6Ge", "space_group": "Cmmm", "property": "plasma frequency and Fermi velocity", "method": {"name": "r²SCAN", "program": "The DFT code and BoltzTraP2 26.3.1", "known_error": "In our tests on 28 metals, its plasma frequencies missed the measured ones by 13% in the median and were mostly too high, most of all in the magnets Fe and FeSn, at 1.7 and 2.6 times the measured."}, "notes": ["BoltzTraP2 interpolated the bands from 283 irreducible k-points. The sums over the Fermi surface are at 300 K, without spin–orbit coupling. The plasma frequency is Drude's, unscreened. All electrons are taken to have one mean free path λ, which isn't calculated. Correlations that make electrons heavier are left out."], "values": {"plasma_frequency_eV": 2.75, "rms_fermi_velocity_1e5_m_per_s": 4.4, "resistivity_times_mean_free_path_1e-16_ohm_m2": 30.9, "lowest_plasma_frequency_eV": 2.5, "highest_plasma_frequency_eV": 3.08, "resistivity_times_mean_free_path_along_best_axis_1e-16_ohm_m2": 26.7, "resistivity_times_mean_free_path_along_worst_axis_1e-16_ohm_m2": 35.1}, "structure": {"cell": {"a": 7.614, "b": 8.111, "c": 3.981}, "sites": [["Hf", "2a", 0, 0, 0], ["Pd", "4e", 0.25, 0.25, 0], ["Pd", "4h", 0.2778, 0, 0.5], ["Pd", "4j", 0, 0.2259, 0.5], ["Ge", "2b", 0.5, 0, 0]], "relaxed_in": "r²SCAN", "starting_structure": "a calculated one from the Alexandria database"}, "ground_state": {"method": "r²SCAN", "program": "dft", "energy_above_hull_meV_per_atom": 69, "magnetic_order": "none"}, "notes_on_the_results": {"notes": ["The plasma frequency is 3.08 eV along a, 2.62 along c and 2.50 along b, with a root mean square of 2.75. On their own k-mesh, these sums have 0.23 states per eV and atom at the Fermi level.", "The resistivity times λ is 26.7 × 10⁻¹⁶ Ω m² along a, 32.0 along c and 35.1 along b, with a harmonic mean of 30.9."]}, "run_times": {"this_property": ["r²SCAN single point with band energies (8 atoms, 350 k-points, bands at 112 k-points): 24 s on 4 vCPUs (AMD EPYC).", "r²SCAN single point with band energies, 2 runs (8 atoms, 350 k-points): 14 s (bands at 283 k-points) and 16 s (bands at 320 k-points) on 16 vCPUs (AMD EPYC).", "BoltzTraP2, band interpolation and Boltzmann transport, 2 runs (8 atoms, 4 bands): 3 s (112 irreducible k-points) and 4 s (283 irreducible k-points) on 4 vCPUs (AMD EPYC).", "Together these used 10 vCPU-minutes."]}}